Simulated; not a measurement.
{"material": "amorphous SiO₂/largely crystalline HfO₂ with an oxide layer of 75% Ag and 25% Mg", "family": "dipole layers between amorphous silica and largely crystalline hafnia", "design": {"dopant": "Mg", "codopant": "Ag", "share": 75}, "added_cations_1e14_per_cm2": {"Ag": 5.44, "Mg": 1.81}, "method": "Learned potentials made this structure. NEP89 quenched the two films, and PET-MAD relaxed them, and then, with every mass set to 25 u, melted the middle of the stack at 5000 K, held it at 3200 K for 4.5 ps, cooled it to 1400 K in 9 ps and then to 100 K, and relaxed it. r²SCAN at 500 eV (PAW, Γ point, dipole correction) then relaxed it for up to 12 steps, towards 0.12 eV/Å. Atoms tagged 0 stayed where the potentials put them, and those tagged 2 moved as one body. The undoped stacks' and crystalline oxides' values were calculated beforehand in the DFT code, with the same PAW files. A threshold shift is the vacuum step of a blank, which is the same stack with a layer of HfO₂, less this stack's.", "check_against_measurements": "This method missed its check: for six elements, differences between mean shifts were 0.32 V off, where 0.25 was allowed and predicting no change gives 0.44. That supports a large change's direction, and not its size. The other quantities are unchecked. No measured shift was compared for Ag.", "limits": "There is no silicon channel, gate metal or fixed charge, and the layer was put at the interface by hand. The potentials have no explicit long-range electrostatics. PET-MAD's energies favour large dipoles more than r²SCAN's do, so it probably exaggerates differences between layers. The slab's free faces can set its gap. The melt's height is fixed by an assumed volume for each oxide, which the added thickness mostly repeats.", "note": "This is one small glass. Its step scatters from glass to glass by 0.6 to 1.2 V, depending on the layer, so only the mean of many is a prediction. A state's shares are as the DFT code divides it among the atoms, and another division would give other shares.", "zero_of_the_shifts": "The blank only adds HfO₂ to HfO₂, which should shift nothing, yet its vacuum step lies 0.26 ± 0.05 V from that of the stack with no layer, for an unknown cause. So the zero of these shifts is unsure by about that much, and those from the blank were mostly more negative than the measured ones.", "threshold_shift_of_all_cells_V": {"mean": -0.831, "standard_error": 0.078, "cells": 123, "mean_from_the_stack_with_no_layer": -0.569}, "r2SCAN": {"vacuum_step_hafnia_less_silica_eV": -0.686, "slab_gap_eV": 2.701, "highest_filled_state_shares": {"O": 0.5, "Si": 0.0, "Hf": 0.04, "Ag": 0.45, "Mg": 0.0}, "lowest_empty_state_shares": {"O": 0.42, "Si": 0.03, "Hf": 0.06, "Ag": 0.5, "Mg": 0.0}, "threshold_shift_V": -0.902, "largest_force_left_eV_per_angstrom": 0.339, "dopants": {"Ag": {"effective_coordination_number": 3.62, "oxygen_bond_angstrom": 2.361, "share_of_its_oxygens_on_Si": 0.57, "share_of_its_oxygens_on_Hf": 0.65}, "Mg": {"effective_coordination_number": 4.06, "oxygen_bond_angstrom": 2.05, "share_of_its_oxygens_on_Si": 0.33, "share_of_its_oxygens_on_Hf": 0.89}}, "Si_O_Si_bridges": 41, "oxygens_on_one_Si": 15, "O_O_bonds": 0}, "structure_from_the_learned_potentials": {"cell_angstrom": [10.5, 10.5, 28.0], "elements": "O Si O O Si O O O O O O O Si Si O O Si Si O O Si O O O O O O Si Si O Si Si O Si Si Si O Si O O O Si Si O O O O O Si Si O O Si Si O O O O O O Si O O O O Si O O O O Si O O O O Hf O O Hf O O O O O O O Hf O O O O O O Hf O O O O Hf O O O Hf Hf O O Hf Hf O O O O O O O O Hf O Hf O Hf Hf O Hf O Hf O Hf O Hf Hf O Hf O O Hf O Hf Hf O O Hf O Hf Ag O Ag Mg Ag O Ag Ag O Mg O O Ag", "tags": "1110101000100111000001001001111110110001010111110001001000010100101100101222221122111122212121221122121111222111111212221222212121112121222112111111111111111", "positions_angstrom": [[4.713, 4.605, 10.209], [7.831, 6.881, 14.122], [1.086, 4.147, 11.902], [10.174, 3.996, 5.115], [1.814, 2.695, 11.627], [6.128, 1.006, 5.593], [5.911, 1.408, 10.246], [4.032, 7.667, 8.216], [0.287, 7.834, 7.431], [8.171, 8.088, 7.781], [7.001, 5.721, 14.925], [9.475, 1.37, 5.506], [5.433, 10.312, 6.488], [3.342, 4.289, 9.493], [9.991, 8.689, 9.738], [0.225, 8.924, 12.202], [9.619, 8.668, 8.181], [2.504, 10.096, 6.749], [2.319, 4.42, 5.494], [2.261, 8.677, 5.947], [0.765, 8.012, 5.887], [7.039, 6.982, 9.893], [1.303, 0.606, 6.376], [10.314, 9.224, 5.276], [7.564, 9.259, 11.089], [5.412, 8.695, 6.17], [7.575, 3.194, 5.417], [3.237, 9.348, 14.186], [4.668, 9.319, 11.703], [2.644, 2.898, 10.187], [6.957, 7.752, 11.317], [7.092, 0.4, 11.178], [10.259, 4.211, 9.707], [4.936, 7.294, 6.912], [1.344, 3.982, 16.749], [0.802, 5.102, 10.632], [6.409, 2.52, 7.72], [6.594, 1.3, 8.781], [6.242, 6.45, 7.36], [2.145, 5.382, 9.786], [8.523, 5.543, 8.339], [0.534, 8.083, 10.846], [10.264, 0.127, 6.16], [7.986, 0.833, 9.597], [0.16, 6.515, 11.063], [2.04, 8.123, 10.214], [5.399, 7.873, 11.809], [4.279, 9.456, 10.146], [9.132, 2.937, 5.824], [0.816, 5.0, 5.748], [6.099, 10.469, 7.97], [7.373, 8.327, 14.698], [6.217, 2.586, 6.094], [9.75, 4.507, 8.213], [9.454, 6.923, 14.288], [9.269, 3.171, 7.428], [0.504, 5.069, 7.346], [4.152, 6.164, 6.036], [0.719, 6.55, 5.183], [0.75, 1.508, 11.472], [3.755, 4.588, 6.266], [0.906, 5.492, 16.444], [2.544, 9.824, 8.341], [3.454, 4.271, 7.83], [7.612, 6.834, 12.486], [7.463, 6.754, 8.352], [2.79, 2.476, 12.934], [8.043, 1.083, 12.358], [3.888, 0.28, 6.346], [4.923, 3.544, 5.768], [3.217, 8.668, 9.237], [9.679, 10.195, 7.623], [8.12, 0.083, 16.408], [2.727, 2.454, 20.865], [0.002, 2.445, 21.059], [4.132, 7.695, 21.355], [2.76, 0.697, 22.816], [8.011, 0.697, 22.816], [5.911, 4.4, 15.976], [1.705, 7.225, 18.48], [10.495, 5.942, 21.064], [8.005, 4.196, 22.83], [4.783, 2.584, 16.697], [8.784, 5.792, 17.348], [9.697, 0.031, 14.183], [2.262, 3.34, 15.606], [9.378, 4.192, 21.355], [2.756, 4.194, 22.825], [0.321, 0.69, 22.874], [6.776, 3.799, 17.911], [2.719, 5.94, 20.868], [4.478, 5.577, 16.943], [7.969, 5.94, 20.869], [5.35, 2.417, 18.619], [7.978, 2.456, 20.869], [0.002, 9.44, 21.056], [1.931, 8.45, 14.568], [4.331, 7.62, 19.22], [1.469, 2.445, 22.447], [8.008, 7.693, 22.82], [6.145, 0.657, 14.783], [5.567, 7.7, 22.885], [3.333, 5.88, 18.628], [8.023, 1.2, 14.707], [5.0, 3.786, 14.326], [4.365, 4.154, 19.278], [4.132, 4.196, 21.354], [6.72, 2.448, 22.452], [5.248, 9.444, 21.063], [10.34, 8.577, 16.398], [9.639, 3.826, 19.228], [9.598, 8.252, 18.999], [1.458, 0.536, 18.719], [6.807, 8.655, 17.788], [5.705, 10.478, 12.133], [0.317, 7.693, 22.88], [0.703, 2.305, 19.024], [5.571, 0.696, 22.877], [9.383, 7.691, 21.352], [5.564, 4.196, 22.884], [5.224, 9.53, 18.776], [4.137, 0.698, 21.351], [2.756, 7.693, 22.822], [6.715, 5.945, 22.455], [5.253, 2.449, 21.062], [6.103, 9.414, 15.756], [5.245, 5.948, 21.068], [3.688, 2.314, 14.796], [2.726, 9.443, 20.866], [10.399, 7.014, 17.519], [8.359, 10.014, 18.291], [4.52, 9.738, 17.025], [1.468, 9.44, 22.447], [3.318, 9.456, 12.572], [7.978, 9.443, 20.868], [8.734, 3.872, 17.456], [0.314, 4.192, 22.881], [9.388, 0.692, 21.35], [6.718, 9.445, 22.449], [1.97, 3.961, 18.277], [9.504, 0.901, 19.203], [1.464, 5.94, 22.451], [4.232, 0.796, 19.272], [10.416, 8.651, 14.398], [7.01, 6.565, 18.853], [4.57, 8.588, 14.69], [4.619, 2.097, 11.815], [9.947, 0.323, 12.238], [2.395, 0.228, 16.883], [0.093, 2.9, 17.016], [3.151, 6.761, 15.632], [10.192, 1.428, 9.468], [3.098, 0.356, 14.802], [1.244, 9.158, 19.33], [6.666, 0.622, 18.73], [7.921, 2.996, 15.638], [5.031, 4.751, 12.297]]}, "structure_after_r2SCAN": {"cell_angstrom": [10.5, 10.5, 28.0], "elements": "O Si O O Si O O O O O O O Si Si O O Si Si O O Si O O O O O O Si Si O Si Si O Si Si Si O Si O O O Si Si O O O O O Si Si O O Si Si O O O O O O Si O O O O Si O O O O Si O O O O Hf O O Hf O O O O O O O Hf O O O O O O Hf O O O O Hf O O O Hf Hf O O Hf Hf O O O O O O O O Hf O Hf O Hf Hf O Hf O Hf O Hf O Hf Hf O Hf O O Hf O Hf Hf O O Hf O Hf Ag O Ag Mg Ag O Ag Ag O Mg O O Ag", "tags": "1110101000100111000001001001111110110001010111110001001000010100101100101222221122111122212121221122121111222111111212221222212121112121222112111111111111111", "positions_angstrom": [[4.697, 4.799, 10.182], [7.949, 7.05, 14.03], [1.228, 4.068, 11.853], [10.174, 3.996, 5.115], [1.997, 2.631, 11.499], [6.128, 1.006, 5.593], [5.821, 1.354, 10.198], [4.032, 7.667, 8.216], [0.287, 7.834, 7.431], [8.171, 8.088, 7.781], [7.09, 5.906, 14.778], [9.475, 1.37, 5.506], [5.433, 10.312, 6.488], [3.354, 4.354, 9.454], [9.974, 8.619, 9.738], [0.196, 8.984, 12.14], [9.619, 8.668, 8.181], [2.504, 10.096, 6.749], [2.319, 4.42, 5.494], [2.261, 8.677, 5.947], [0.765, 8.012, 5.887], [7.05, 6.988, 9.884], [1.303, 0.606, 6.376], [10.314, 9.224, 5.276], [7.564, 9.326, 10.995], [5.412, 8.695, 6.17], [7.575, 3.194, 5.417], [3.202, 9.347, 14.068], [4.678, 9.283, 11.668], [2.758, 2.918, 10.052], [7.049, 7.804, 11.271], [6.997, 0.421, 11.131], [10.256, 4.226, 9.717], [4.936, 7.294, 6.912], [1.496, 3.992, 16.339], [0.835, 5.074, 10.65], [6.409, 2.52, 7.72], [6.594, 1.3, 8.781], [6.242, 6.45, 7.36], [2.127, 5.407, 9.747], [8.523, 5.543, 8.339], [0.541, 8.061, 10.844], [10.264, 0.127, 6.16], [7.982, 0.931, 9.577], [0.231, 6.491, 11.153], [2.034, 8.118, 10.196], [5.49, 7.852, 11.81], [4.332, 9.382, 10.106], [9.132, 2.937, 5.824], [0.816, 5.0, 5.748], [6.099, 10.469, 7.97], [7.432, 8.541, 14.36], [6.217, 2.586, 6.094], [9.75, 4.507, 8.213], [9.544, 7.144, 14.43], [9.269, 3.171, 7.428], [0.504, 5.069, 7.346], [4.152, 6.164, 6.036], [0.719, 6.55, 5.183], [0.886, 1.482, 11.291], [3.755, 4.588, 6.266], [1.023, 5.5, 15.988], [2.544, 9.824, 8.341], [3.454, 4.271, 7.83], [7.855, 6.938, 12.381], [7.463, 6.754, 8.352], [3.089, 2.363, 12.663], [7.979, 1.184, 12.215], [3.888, 0.28, 6.346], [4.923, 3.544, 5.768], [3.213, 8.659, 9.224], [9.679, 10.195, 7.623], [7.99, 0.22, 15.96], [2.818, 2.466, 20.45], [0.092, 2.458, 20.645], [4.222, 7.708, 20.94], [2.85, 0.709, 22.401], [8.102, 0.71, 22.402], [6.002, 4.488, 15.713], [1.765, 7.273, 18.001], [10.586, 5.954, 20.649], [8.096, 4.209, 22.416], [4.975, 2.656, 16.418], [8.954, 5.881, 17.038], [9.736, 0.326, 13.961], [2.496, 3.309, 15.299], [9.469, 4.205, 20.941], [2.846, 4.206, 22.411], [0.411, 0.703, 22.46], [6.943, 3.896, 17.592], [2.809, 5.952, 20.453], [4.545, 5.651, 16.568], [8.059, 5.952, 20.455], [5.588, 2.419, 18.307], [8.069, 2.468, 20.455], [0.093, 9.453, 20.642], [1.83, 8.584, 14.522], [4.44, 7.633, 18.819], [1.56, 2.457, 22.033], [8.099, 7.706, 22.406], [5.973, 0.946, 14.503], [5.657, 7.712, 22.47], [3.43, 5.898, 18.238], [7.959, 1.415, 14.381], [5.152, 3.871, 14.029], [4.474, 4.203, 18.884], [4.222, 4.209, 20.94], [6.811, 2.46, 22.037], [5.338, 9.457, 20.649], [10.158, 9.026, 16.319], [9.743, 3.835, 18.841], [9.71, 8.168, 18.639], [1.589, 0.566, 18.464], [6.967, 8.719, 17.356], [5.68, 10.451, 12.106], [0.407, 7.706, 22.465], [0.813, 2.342, 18.632], [5.662, 0.709, 22.463], [9.474, 7.704, 20.938], [5.655, 4.209, 22.469], [5.448, 9.589, 18.441], [4.228, 0.711, 20.937], [2.847, 7.706, 22.408], [6.806, 5.958, 22.041], [5.343, 2.461, 20.648], [6.111, 9.613, 15.428], [5.335, 5.96, 20.654], [4.006, 2.245, 14.516], [2.816, 9.456, 20.452], [10.483, 7.129, 17.027], [8.64, 9.946, 17.723], [4.63, 9.828, 16.735], [1.559, 9.453, 22.033], [3.272, 9.331, 12.447], [8.068, 9.456, 20.453], [8.886, 3.965, 17.081], [0.405, 4.204, 22.467], [9.479, 0.705, 20.935], [6.809, 9.458, 22.035], [2.049, 4.035, 17.895], [9.618, 0.88, 18.745], [1.555, 5.953, 22.037], [4.389, 0.823, 18.889], [10.367, 8.972, 14.275], [7.027, 6.609, 18.471], [4.551, 8.574, 14.508], [5.145, 2.922, 11.6], [9.952, 0.442, 12.016], [2.528, 0.434, 16.646], [0.211, 2.941, 16.613], [3.095, 6.543, 15.068], [10.195, 1.483, 9.375], [3.132, 0.377, 14.584], [1.392, 9.153, 18.941], [6.826, 0.665, 18.302], [7.984, 3.185, 15.27], [4.944, 5.536, 12.306]]}, "run_times": ["melt and quench of 2 cells with the learned potential PET-MAD, 64 runs (157 atoms): 2,581 to 6,597 s each on 4 vCPUs (AMD EPYC, Intel Xeon).", "r²SCAN relaxation, 125 runs (157 atoms): 120 to 1,118 s each on 16 vCPUs (AMD EPYC, Intel Xeon).", "HSE06 single point, 4 runs (157 atoms): 373 to 488 s each on 16 vCPUs (AMD EPYC)."]}